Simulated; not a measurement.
{"step": "TiF4* → TiF3* + F*", "face": "C54-TiSi₂(111)", "about": "Part of a network of reactions for the thermal atomic layer deposition of TiSi2 on itself. The slab was cut from the crystal at rev-vdW-DF2's lattice (a = 4.805, b = 8.267, c = 8.541 Å), and is 6.9 Å thick, with its lowest 42% of atoms held and Si outermost. In rev-vdW-DF2 it had the lowest surface energy of 26 endings of 9 low-index faces that aren't polar, each in its smallest cell, at chemical potentials midway between those of the film's equilibria with its two neighbouring solids. In rev-vdW-DF2's tests of this slab with Cl, CO and an adatom, a finer k-mesh than the energies' moved an energy of adsorption by up to 0.01 eV (1.1%), a wider cell (where the site was the same) by 0.006 eV (0.5%), and more held layers by 0.04 eV (3.5%), where the percentages are of those energies' mean size. The film is taken to be this form of the crystal, though it may grow in another, or be amorphous.", "method": "Plane-wave PAW DFT in our DFT code. rev-vdW-DF2 made the structures and vibrations, from starts that learned potentials proposed, and r²SCAN+rVV10, optB88-vdW and RPBE are single points on those structures. optB88-vdW is close kin to rev-vdW-DF2, so their agreement shows little, and RPBE has no dispersion, so it binds large fragments too weakly. A star marks what is adsorbed. Each fragment is alone in its cell on a clean face, where a film that grows is crowded and rough. Energies are electronic, with no zero-point energy unless they say so. The slab is Ti24Si48, with its lowest 30 atoms held, in a cell of 1.36 nm² by 25 Å, with a dipole correction. Its k-mesh is 2×2 shifted for structures and 3×3 for energies, which are extrapolated from a Gaussian smearing of 0.2 eV. Each energy had a search for lower electronic states. rev-vdW-DF2's also tested for a magnet, and the other methods have spin only where it found one. Wavenumbers are with the slab held still, so by the reduced mass the stretch of a bond to one of its atoms is too low, by up to about half where that atom is much the lighter. Reactants and products are each at their lowest found, and apart, from runs that aren't among those timed here. For a metal complex that any cycle doses, a whole silane, H2, O2, O3 and N2O, that is only among the forms in which it lands from the gas. Free molecules and solids were relaxed in rev-vdW-DF2 too, in cells and meshes of their own, and each method has one cutoff for them and the slab. Atoms count as bonded within 1.22 times the sum of their covalent radii plus 0.1 Å, and hollows of different stacking aren't told apart.", "search": "The learned potential PET-MAD began 18 scans and 40 guesses with the bonds half made, and refined the lowest, which it also tried at 24 other places. Another learned potential climbed from 32 copies of the lowest tops. DFT tried 3 of the lowest paths, and a lower one may exist. Moves between sites and conformers are taken to be faster than the step. One calculator jumped between all these structures, which is the likely cause of any warning on its trajectory's energy.", "known_errors": ["Against 15 barriers of small molecules on Ru, Rh, Ir and NiAl, derived from measurements (three are those of functionals that match molecular beams, one of them RPBE), the mean absolute error was 0.41 eV (46% of the mean size) in rev-vdW-DF2, 0.50 (55%) in r²SCAN+rVV10, 0.35 (39%) in optB88-vdW and 0.16 (18%) in RPBE. On average rev-vdW-DF2 put the 7 from the gas 0.56 eV (77%) too low, the 5 splittings on the surface 0.29 eV (31%) too low and the 3 recombinations 0.28 eV (22%) too high. In rev-vdW-DF2, 29 differences between them of over 0.2 eV (0.87 on average) were 58% off, and 86% had the right sign. So rev-vdW-DF2 missed our pass mark (0.2 eV and 25%, with differences under 50% off and 85% right in sign). RPBE met it. Trends between faces are barely tested. No measured case had a halogen, a precursor or a large ligand, or was on Mo or a silicide.", "In all 26 whole reactions that were checked against tabulated enthalpies (of metal halides, carbonyls and RuO₄), all four methods put the way from the gaseous precursor to the film too far uphill, by a mean 1.6 to 1.9 eV a molecule (47% to 57% of the mean size). Their spread doesn't show this error, and how it's shared among the steps is unknown.", "A random 162 steps were searched again on PET-MAD alone, about three times as hard and from another seed. In rev-vdW-DF2 its top was over 0.1 eV lower (about 14% of a typical barrier) in 24, and that much higher in 11. Only 10 of the lower ones were converged saddles that lead to the products, and those were at most 0.5 eV lower.", "As a test of the program alone, VASP made r²SCAN+rVV10 single points on the same structures for 1099 steps of smaller fragments without spin. Its barriers differed from our DFT code's by a mean 0.004 eV (0.6% of their mean size), and by at most 0.03."], "outcome": "The top is a saddle that was converged on DFT's forces, with a negative curvature along its mode. DFT relaxations from its two sides gave the structures before and after it. Those could stop at 0.05 eV/Å, so either may be a shelf and no true minimum.", "top_above_the_reactants_eV": {"rev-vdW-DF2": 0.17, "r²SCAN+rVV10": 0.16, "optB88-vdW": 0.12, "RPBE": 0.58, "range": "0.46 eV, 179% of their mean size (0.05 eV without RPBE)"}, "top_above_the_free_molecule_eV": {"rev-vdW-DF2": -0.05, "r²SCAN+rVV10": -0.12, "optB88-vdW": -0.19, "RPBE": 0.68, "range": "0.87 eV, 335% of their mean size (0.14 eV without RPBE)", "signs": "differ, but only by RPBE's"}, "reaction_energy_eV": {"rev-vdW-DF2": -0.17, "r²SCAN+rVV10": -0.2, "optB88-vdW": -0.18, "RPBE": 0.09, "range": "0.29 eV, 181% of their mean size (0.03 eV without RPBE)", "signs": "differ, but only by RPBE's"}, "rates": {"about": "By transition-state theory, at kT/h over the highest in free energy of the top and the two sides, with no tunnelling, diffusion or count of equivalent paths. Where two fragments meet, a constant is per site, and is to be multiplied by both coverages. The adsorbate's atoms vibrate harmonically on a rigid slab, with imaginary modes and those under 50 cm⁻¹ raised to that, which understates the entropy of what is loosely bound.", "°C": [200, 300, 400], "forward": {"rev-vdW-DF2_zero_point_change_to_the_top_eV": -0.02, "rev-vdW-DF2_prefactor_over_the_top_at_300_°C_per_s": "2.7e+11", "log10_rate_constant_per_s": {"rev-vdW-DF2": [9.8, 10.1, 10.3], "r²SCAN+rVV10": [9.9, 10.1, 10.3], "optB88-vdW": [10.4, 10.5, 10.7], "RPBE": [5.4, 6.5, 7.2], "range": [5.0, 4.0, 3.5], "range_without_RPBE": [0.6, 0.4, 0.4]}}, "backward": {"rev-vdW-DF2_zero_point_change_to_the_top_eV": 0.0, "rev-vdW-DF2_prefactor_over_the_top_at_300_°C_per_s": "7.7e+11", "log10_rate_constant_per_s": {"rev-vdW-DF2": [8.2, 8.8, 9.3], "r²SCAN+rVV10": [8.0, 8.6, 9.1], "optB88-vdW": [8.7, 9.3, 9.7], "RPBE": [6.7, 7.6, 8.2], "range": [2.0, 1.7, 1.5], "range_without_RPBE": [0.7, 0.7, 0.6]}}, "from_the_gas": {"about": "Of an ideal gas that is trapped at every collision, and then either leaves or takes this step, on 15 sites a nm².", "collisions_per_site_and_s_at_10_Pa": [7300.0, 6600.0, 6100.0], "log10_chance_per_collision": {"rev-vdW-DF2": [-3.3, -3.2, -3.1], "r²SCAN+rVV10": [-2.6, -2.6, -2.6], "optB88-vdW": [-1.8, -2.0, -2.1], "RPBE": [-11.0, -9.6, -8.6], "range": [9.2, 7.6, 6.5], "range_without_RPBE": [1.5, 1.2, 1.0]}}}, "in_rev-vdW-DF2": {"apart": {"TiF4*": "no bond to the slab", "TiF3*": "Ti to 2 Si and 1 Ti", "F*": "F to 1 Si"}, "along_the_path": {"before": {"eV_against_the_top_on_the_structures_mesh": 0.0, "parting_Ti1–F5_Å": 2.35, "bonded": "Ti to 1 Si and 1 Ti; F to 1 Si"}, "top": {"eV_against_the_top_on_the_structures_mesh": 0.0, "parting_Ti1–F5_Å": 2.65, "bonded": "Ti to 1 Si and 1 Ti; F to 1 Si"}, "after": {"eV_against_the_top_on_the_structures_mesh": -0.13, "parting_Ti1–F5_Å": 4.24, "bonded": "Ti to 2 Si and 1 Ti; F to 1 Si and 1 Ti"}}, "at_the_top": {"bonds_to_the_slab_Å": {"Ti1–Ti(s)": [2.91], "Ti1–Si(s)": [3.01], "F5–Si(s)": [1.69]}, "own_bonds_Å": {"Ti1–F2": 1.78, "Ti1–F3": 1.79, "Ti1–F4": 1.77}, "bader_charge_e": -0.8, "bader_charges_e": {"Ti1": 1.94, "F2": -0.61, "F3": -0.63, "F4": -0.62, "F5": -0.88}, "work_function_eV": {"clean": 4.68, "with_it": 5.31}, "d_band_centre_of_the_bonded_atoms_when_clean_eV": 1.13, "largest_move_of_a_slab_atom_Å": 0.48, "wavenumbers_cm-1": "42i 41 64 75 96 118 136 169 198 210 239 523 643 692 710", "structure_Å": "Ti1 0.00 0.00 1.90; F2 -1.54 -0.33 2.73; F3 0.97 1.35 2.54; F4 0.96 -1.43 2.31; F5 -1.52 2.12 1.47; Ti(s) -0.11 0.12 -1.01; Si(s) -1.76 -1.52 -0.02; Si(s) -1.38 2.29 -0.20"}}, "notes": ["TiF4* is taken as it lands from the gas, with no full bond from its Ti to the slab. A form with one may be much lower, and may be the one in which it lands on another face."], "run_times": ["a search for a fragment's poses with the learned potential PET-MAD (77 atoms): 399 s on 16 vCPUs (AMD EPYC).", "a search for a step's saddles with the learned potential PET-MAD (77 atoms): 1,750 s on 16 vCPUs (AMD EPYC).", "rev-vdW-DF2 search for a saddle and its ends in our DFT code, with the learned potential PET-MAD choosing the steps (77 atoms): 753 s on 16 vCPUs (AMD EPYC).", "rev-vdW-DF2 relaxation of a slab in our DFT code (72 atoms): 25 s on 16 vCPUs (AMD EPYC).", "rev-vdW-DF2 single point on a slab in our DFT code, with a search for lower electronic states, 3 runs (72 to 77 atoms): 14 to 285 s each on 16 vCPUs (AMD EPYC).", "r²SCAN+rVV10 single point on a slab in our DFT code, with a search for lower electronic states, 2 runs (72 to 77 atoms): 85 to 148 s each on 16 vCPUs (AMD EPYC).", "optB88-vdW single point on a slab in our DFT code, with a search for lower electronic states, 2 runs (72 to 77 atoms): 27 to 62 s each on 16 vCPUs (AMD EPYC).", "RPBE single point on a slab in our DFT code, with a search for lower electronic states, 2 runs (72 to 77 atoms): 19 to 50 s each on 16 vCPUs (AMD EPYC).", "searches for saddles and their ends with a learned potential, and not DFT (77 atoms): 25 s on one shared H100.", "rev-vdW-DF2 force constants of an adsorbate by finite differences in our DFT code (77 atoms): 331 s on 16 vCPUs (AMD EPYC)."]}